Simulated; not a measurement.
{"formula": "ThOSe", "space_group": "P4/nmm", "property": "formation and cohesive energy", "units": {"formation energy": "eV per atom", "cohesive energy": "eV per atom"}, "notes": ["The measured volume is a single paper's, mostly at room temperature, and other papers' can differ from it by 1 or 2%.", "These energies are for 0 K, without zero-point motion, and without spin–orbit coupling unless their method names it.", "The starting structure is a measured one from the Crystallography Open Database, with 6 atoms in the primitive cell.", "A method without structure_from relaxed the crystal itself. Its time sums all of its runs on this crystal, with any search of magnetic orders. A method with structure_from starts from that ground state, whose runs its time leaves out, and so does one with relaxed_again_from, which then relaxes the crystal by its own method. Runs on elements and free atoms, which many crystals share, are mostly left out too. Machines differ, so like runs' times can differ severalfold. K-points are counted before symmetry."], "calculated": {"the local density approximation": [{"method": "LDA", "program": "our DFT code", "notes": ["Its PAW files were made for PBE, and in tests two programs' LDA formation energies typically differed by 0.01 eV per atom, and by 0.02 in oxides."], "values": {"formation energy": -3.142}, "volume_above_measured_percent": -3.4, "vCPU_hours": 0.041, "longest_run": "Our DFT code, LDA single point with band energies (6 atoms, 192 k-points, bands at 121 k-points): 8 s on 4 vCPUs (Intel Xeon)"}], "GGAs": [{"method": "BLYP", "program": "our DFT code", "values": {"formation energy": -2.98}, "volume_above_measured_percent": 7.4, "vCPU_hours": 0.03, "longest_run": "Our DFT code, BLYP relaxation (6 atoms, 72 k-points, 7 steps): 8 s on 4 vCPUs (AMD EPYC)"}, {"method": "PBE", "program": "VASP 6.6.1", "values": {"formation energy": -2.903}, "volume_above_measured_percent": 2.4}, {"method": "PBE", "program": "our DFT code", "values": {"formation energy": -2.905}, "volume_above_measured_percent": 2.2, "vCPU_hours": 0.04, "longest_run": "Our DFT code, PBE single point with band energies (6 atoms, 192 k-points, bands at 123 k-points): 8 s on 4 vCPUs (AMD EPYC)"}, {"method": "PBEsol", "program": "our DFT code", "values": {"formation energy": -2.973}, "volume_above_measured_percent": -1.5, "vCPU_hours": 0.04, "longest_run": "Our DFT code, PBEsol single point with band energies (6 atoms, 192 k-points, bands at 123 k-points): 8 s on 4 vCPUs (Intel Xeon)"}, {"method": "PBEsol", "program": "VASP 6.6.1", "values": {"formation energy": -2.974}, "volume_above_measured_percent": -1.3}, {"method": "revPBE", "program": "our DFT code", "values": {"formation energy": -2.775}, "volume_above_measured_percent": 3.8, "vCPU_hours": 0.046, "longest_run": "Our DFT code, revPBE relaxation (6 atoms, 150 k-points, 6 steps): 9 s on 4 vCPUs (Intel Xeon)"}, {"method": "RPBE", "program": "our DFT code", "values": {"formation energy": -2.754}, "volume_above_measured_percent": 4.4, "vCPU_hours": 0.041, "longest_run": "Our DFT code, RPBE relaxation (6 atoms, 150 k-points, 6 steps): 8 s on 4 vCPUs (Intel Xeon)"}], "GGAs with dispersion forces": [{"method": "BEEF-vdW", "program": "VASP 6.6.1", "values": {"formation energy": -2.936}, "volume_above_measured_percent": 3.7}, {"method": "optB86b-vdW", "program": "VASP 6.6.1", "values": {"formation energy": -3.063}, "volume_above_measured_percent": 0.8}, {"method": "optB88-vdW", "program": "VASP 6.6.1", "values": {"formation energy": -3.128}, "volume_above_measured_percent": 2.5}, {"method": "rev-vdW-DF2", "program": "VASP 6.6.1", "values": {"formation energy": -3.056}, "volume_above_measured_percent": 1.0}, {"method": "rVV10", "program": "VASP 6.6.1", "values": {"formation energy": -3.037}, "volume_above_measured_percent": 5.3}, {"method": "vdW-DF-cx", "program": "VASP 6.6.1", "values": {"formation energy": -3.029}, "volume_above_measured_percent": -0.5}, {"method": "vdW-DF2", "program": "VASP 6.6.1", "values": {"formation energy": -3.129}, "volume_above_measured_percent": 10.3}, {"method": "vdW-DF3-opt2", "program": "VASP 6.6.1", "values": {"formation energy": -3.078}, "volume_above_measured_percent": 0.6}], "meta-GGAs": [{"method": "LAK", "program": "VASP 6.6.1", "values": {"formation energy": -3.214}, "volume_above_measured_percent": 5.6}, {"method": "MS2", "program": "VASP 6.6.1", "values": {"formation energy": -2.99}, "volume_above_measured_percent": -0.4}, {"method": "revTPSS", "program": "VASP 6.6.1", "notes": ["In our tests this functional took one or more elements, which it isn't run on, to energies that seem too low by over 0.1 eV per atom. A compound could do the same."], "values": {"formation energy": -3.006}, "volume_above_measured_percent": 0.7}, {"method": "r²SCAN", "program": "our DFT code", "values": {"formation energy": -3.225, "cohesive energy": 6.99}, "volume_above_measured_percent": 1.8, "vCPU_hours": 0.051, "longest_run": "Our DFT code, r²SCAN single point (6 atoms, 384 k-points): 10 s on 4 vCPUs (AMD EPYC)"}, {"method": "r²SCAN", "program": "VASP 6.6.1", "values": {"formation energy": -3.227, "cohesive energy": 6.98}, "volume_above_measured_percent": 1.8}, {"method": "r²SCAN+D4", "program": "our DFT code", "values": {"formation energy": -3.267}, "volume_above_measured_percent": 0.9, "vCPU_hours": 0.034, "longest_run": "Our DFT code, r²SCAN+D4 single point (6 atoms, 384 k-points): 8 s on 4 vCPUs (Intel Xeon)"}, {"method": "r²SCAN+rVV10", "program": "our DFT code", "values": {"formation energy": -3.272, "cohesive energy": 7.24}, "volume_above_measured_percent": 0.7, "vCPU_hours": 0.043, "longest_run": "Our DFT code, r²SCAN+rVV10 relaxation (6 atoms, 72 k-points, 7 steps): 9 s on 4 vCPUs (Intel Xeon)"}, {"method": "SCAN", "program": "VASP 6.6.1", "values": {"formation energy": -3.184}, "volume_above_measured_percent": 1.2}, {"method": "r²SCAN+rVV10, corrected for spin–orbit coupling", "program": "our DFT code", "structure_from": "r²SCAN+rVV10", "spin_orbit_shift_from": {"formation energy": "r²SCAN+rVV10+SOC in our DFT code"}, "values": {"formation energy": -3.27}, "vCPU_hours": 0.032, "longest_run": "Our DFT code, r²SCAN+rVV10+SOC single point with band energies (6 atoms, 75 k-points, bands at 9 k-points): 9 s on 4 vCPUs (AMD EPYC)"}, {"method": "r²SCAN, corrected for spin–orbit coupling", "program": "our DFT code", "structure_from": "r²SCAN", "spin_orbit_shift_from": {"formation energy": "r²SCAN+SOC in our DFT code"}, "values": {"formation energy": -3.223}, "vCPU_hours": 0.044, "longest_run": "Our DFT code, r²SCAN+SOC single point with band energies (6 atoms, 75 k-points, bands at 9 k-points): 12 s on 4 vCPUs (AMD EPYC)"}], "hybrid functionals": [{"method": "B3LYP", "program": "our DFT code", "values": {"formation energy": -3.212}, "volume_above_measured_percent": 4.8, "vCPU_hours": 0.2, "longest_run": "Our DFT code, B3LYP relaxation (6 atoms, 75 k-points, 6 steps): 22 s on 16 vCPUs (AMD EPYC)"}, {"method": "HSE06", "program": "our DFT code", "values": {"formation energy": -3.12}, "volume_above_measured_percent": 0.4, "vCPU_hours": 0.31, "longest_run": "Our DFT code, HSE06 relaxation (6 atoms, 75 k-points, 5 steps): 31 s on 16 vCPUs (Intel Xeon)"}, {"method": "HSE06", "program": "VASP 6.6.1", "values": {"formation energy": -3.125}, "volume_above_measured_percent": 0.5}, {"method": "HSE06+D3", "program": "our DFT code", "values": {"formation energy": -3.215}, "volume_above_measured_percent": -3.0, "vCPU_hours": 0.22, "longest_run": "Our DFT code, HSE06+D3 relaxation (6 atoms, 75 k-points, 6 steps): 24 s on 16 vCPUs (AMD EPYC)"}, {"method": "HSEsol", "program": "our DFT code", "values": {"formation energy": -3.196}, "volume_above_measured_percent": -1.9, "vCPU_hours": 0.41, "longest_run": "Our DFT code, HSEsol relaxation (6 atoms, 75 k-points, 6 steps): 61 s on 16 vCPUs (AMD EPYC)"}, {"method": "PBE0", "program": "our DFT code", "values": {"formation energy": -3.162}, "volume_above_measured_percent": 0.5, "vCPU_hours": 0.27, "longest_run": "Our DFT code, PBE0 single point (6 atoms, 128 k-points): 29 s on 16 vCPUs (Intel Xeon)"}, {"method": "r²SCAN0", "program": "our DFT code", "values": {"formation energy": -3.365}, "volume_above_measured_percent": 0.6, "vCPU_hours": 0.29, "longest_run": "Our DFT code, r²SCAN0 single point (6 atoms, 128 k-points): 32 s on 16 vCPUs (Intel Xeon)"}, {"method": "r²SCANh", "program": "our DFT code", "values": {"formation energy": -3.283}, "volume_above_measured_percent": 1.3, "vCPU_hours": 0.24, "longest_run": "Our DFT code, r²SCANh relaxation (6 atoms, 75 k-points, 5 steps): 28 s on 16 vCPUs (Intel Xeon)"}, {"method": "HSE06, corrected for spin–orbit coupling", "program": "our DFT code", "structure_from": "HSE06", "spin_orbit_shift_from": {"formation energy": "r²SCAN+SOC in our DFT code"}, "values": {"formation energy": -3.118}, "vCPU_hours": 0.14, "longest_run": "Our DFT code, HSE06+SOC single point (6 atoms, 32 k-points): 26 s on 16 vCPUs (Intel Xeon)"}]}, "without_a_value": [{"methods": ["revPBE+D3 in our DFT code"]}, {"methods": ["r²SCAN+D3 in our DFT code"]}, {"methods": ["AM05 in VASP"], "why": "It ran, and gave no value of this that we count. Its report says: Elemental O couldn't be calculated in AM05, so there is no formation energy."}, {"methods": ["r²SCAN in ABINIT"]}, {"methods": ["PBE+D3 in our DFT code"]}, {"methods": ["r²SCAN-L in VASP"], "why": "Our set-up doesn't run it."}, {"methods": ["OFR2 in VASP"], "why": "Our set-up doesn't run it."}]}